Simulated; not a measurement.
{"formula": "AlV3O9", "space_group": "C2/c", "property": "surface energy and band edges", "of": {"face": "(1 1 1)", "terminations": ["O, with O at 0.34 Å, O at 0.56 Å and O at 1.54 Å beneath it as cut", "O, with O at 0.34 Å and O at 1.54 Å beneath it as cut"]}, "method": {"name": "r²SCAN on a slab", "program": "dft"}, "notes": ["The cut isn't flat, but goes round some atoms.", "The cut breaks 4.4 Al–O (1.88 to 1.92 Å) and 1.1 V–O (1.75 Å) bonds per nm², for the two new faces together.", "The slab's two sides differ, so its energy and stress are their means, and any pair of numbers is in the order of the terminations.", "The slab is bare and stoichiometric. A learned potential (PET-OMat) chose its cut.", "The remaining notes are on the crystal's structure and ground state.", "In our tests on thirteen oxides of pentavalent V, the gap in r²SCAN was from 13% narrower than the measured one to 30% wider, and more often wider."], "caution": "Some of these results are doubtful; see the notes after them.", "structure": {"cell": {"a": 13.834, "b": 6.854, "c": 9.838, "beta": 125.85}, "sites": [["Al", "4c", 0.25, 0.25, 0], ["V", "4e", 0, 0.4858, 0.25], ["V", "8f", 0.1248, 0.1031, 0.1823], ["O", "4a", 0, 0, 0], ["O", "8f", 0.0734, 0.3337, 0.1939], ["O", "8f", 0.1033, 0.3762, 0.9076], ["O", "8f", 0.1693, 0.0355, 0.8476], ["O", "8f", 0.2333, 0.1294, 0.1586]], "relaxed_in": "r²SCAN", "starting_structure": "a calculated one from the Alexandria database", "slab": {"atoms": 130, "thickness_A": 20.8, "surface_cell": {"a": 7.72, "b": 11.99, "gamma": 79.8}}}, "values": {"mean_surface_energy_J_per_m2": null, "ionisation_energy_eV": null, "electron_affinity_eV": null}, "ground_state": {"method": "r²SCAN", "program": "dft", "energy_above_hull_meV_per_atom": 7, "magnetic_order": "none"}, "notes_on_the_results": {"notes": ["As cut, the slab has an electric field inside, from a polar cut or from charge that passes between its sides, and it wasn't relaxed. Another termination of this face needn't have one. Such a field tilts a slab's levels, and makes its energy depend on its thickness. So its figures are unreliable, and none is given as a value."], "on_the_method": {"known_error": "None applies, since it gives no value."}}, "run_times": {"this_property": ["The learned potential PET-OMat, first guess at the structure, which DFT may not use (26 atoms): 9 s on 4 vCPUs (Intel Xeon).", "The learned potential PET-OMat, screening and relaxations of candidate slabs, 5 runs: from 3.9 min (at most 128 atoms, 1 face) to 15 min (at most 128 atoms, 13 faces) on 16 vCPUs, summing to 40 min.", "r²SCAN single point, 13 runs: from 15 s (52 atoms, 24 k-points) to 7.9 min (130 atoms, 35 k-points, cell with vacuum) on 16 vCPUs, summing to 17 min.", "r²SCAN single point, 4 runs: from 15 s (26 atoms, 30 k-points) to 37 s (52 atoms, 4 k-points, cell with vacuum) on 4 vCPUs (AMD EPYC), summing to 91 s.", "r²SCAN relaxation in a fixed cell, 6 runs (6 k-points, cell with vacuum): from 29 s (52 atoms, 8 steps) to 2.5 min (130 atoms, 8 steps) on 16 vCPUs (AMD EPYC), summing to 7.9 min.", "r²SCAN single point with band energies, 3 runs (cell with vacuum): from 53 s (78 atoms, 9 k-points, bands at 14 k-points) to 2.5 min (156 atoms, 6 k-points, bands at 17 k-points) on 16 vCPUs (AMD EPYC), summing to 5.6 min.", "r²SCAN single point with band energies, 2 runs (26 atoms, bands at 1 k-point): 12 s (3×3×3 k-mesh) and 13 s (30 k-points) on 4 vCPUs (AMD EPYC).", "HSE06 single point with band energies (26 atoms, 30 k-points, bands at 2 k-points): 99 s on 16 vCPUs (Intel Xeon).", "HSE06 single point, 3 runs (cell with vacuum): from 60 s (52 atoms, 4 k-points) to 2.5 min (104 atoms, 2 k-points) on 16 vCPUs, summing to 5.8 min.", "Together these used 21 vCPU-hours.", "These runs were for 4 cuts of its faces together."]}}